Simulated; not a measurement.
{"formula": "SrCaTe2", "space_group": "P6_3/mmc", "property": "refractive index and optical absorption", "method": {"name": "r²SCAN+rVV10 by independent particles, moved to HSE06's gap, without excitons, local fields, phonons or spin–orbit coupling", "program": "dft", "known_error": "In our tests on 54 crystals with direct gaps over 1.2 eV, it missed the refractive index measured below the gap by 3% on average, while Abbe numbers were about a quarter too high, and absorption near the edge was often only half the measured."}, "notes": ["If p, d or f levels of Te form a band edge, spin–orbit coupling mixes them, which can brighten a weak or forbidden transition, though not one that parity forbids, and can shrink the spread between polarisations.", "The onsets share the error of HSE06's gap. In our tests on 150 semiconductors to which it gave 1 to 4 eV, HSE06 missed the measured gap by 0.3 eV on average, and was up to about 1 eV too narrow in ionic ones.", "Coordinates of k are in the reciprocal axes of the conventional cell.", "The remaining notes are on the crystal's structure and ground state.", "The gap in r²SCAN+rVV10 is typically 20 to 30% too narrow, by our tests.", "With spin–orbit coupling a gap in r²SCAN+rVV10 is usually too narrow, so it needn't be nearer the real one than the gap without."], "caution": "Some of these results are doubtful; see the notes after them.", "values": {"refractive_index_at_long_wavelengths": 2.39, "electronic_permittivity": 5.72, "refractive_index_at_589_nm": 2.58, "refractive_index_at_589_nm_by_polarisation": {"across c": 2.53, "along c": 2.66}, "birefringence_at_long_wavelengths": 0.079, "birefringence_at_589_nm": 0.127, "abbe_number": null, "onset_of_direct_absorption_at_1_per_μm_eV": 2.94, "onset_above_band_gap_eV": 0.76, "onset_of_direct_absorption_at_10_per_μm_eV": 3.3, "direct_absorption_at_589_nm_per_μm": 0, "efficiency_of_an_ideal_solar_cell_0.5_μm_thick_by_direct_absorption_percent": 3.7}, "structure": {"cell": {"a": 4.539, "c": 15.495}, "sites": [["Sr", "2c", "1/3", "2/3", 0.25], ["Ca", "2a", 0, 0, 0], ["Te", "4f", "1/3", "2/3", 0.6166]], "relaxed_in": "r²SCAN+rVV10", "starting_structure": "a calculated one from the Alexandria database"}, "ground_state": {"method": "r²SCAN+rVV10", "program": "dft", "energy_above_hull_meV_per_atom": 62, "magnetic_order": "none"}, "notes_on_the_results": {"notes": ["Every transition is moved up by 0.44 eV, which makes the least direct gap 2.94 eV, as in HSE06. The band gap in HSE06 is 2.18 eV, and without phonons nothing is absorbed between the two.", "The transition across r²SCAN+rVV10's least direct gap, at a point near k = (0.36, 0, 0), is weak: its Kane energy 2|p|²/m is 0.81 eV, as a mean over polarisations (0.00 across c and 2.4 along c). The first transition at that point whose mean Kane energy is 1 eV or more lies 0.34 eV higher.", "Some polarisation reaches 1 per μm at 2.94 eV, and at 3.22 eV all of them do, a spread of 0.28 eV. By axis, it is first reached at 3.22 eV across c and 2.94 eV along c.", "Up to 10 eV, the mean ε₂, smoothed by 0.1 eV, has a peak of 9.9 at 6.0 eV.", "The mean index rises by 0.1748 from 656 to 486 nm, for an Abbe number of 9.0, which doesn't count, since with phonons the crystal would absorb some of that light across its indirect gap.", "Sunlight (AM1.5G) offers 11.0 mA/cm² above the band gap of 2.18 eV, of which a film 500 nm thick on a mirror, with no reflection at its front, absorbs 2.2 by direct transitions. With only the radiative loss of a perfect absorber with that gap, a film's efficiency would be 3.7%. With so indirect a gap a real film also absorbs with a phonon's help, as silicon does, and could be far more efficient.", "Spin–orbit coupling, which is left out, narrows the least direct gap by 0.13 eV, and may move the onsets by as much.", "The remaining notes are on the crystal's structure and ground state.", "Another structure of this formula, one from Alexandria in space group R-3m, lies 56 meV per atom below the crystal."]}, "run_times": {"this_property": ["HSE06 single point with band energies (8 atoms, 50 k-points, bands at 3 k-points): 16 s on 16 vCPUs (AMD EPYC).", "r²SCAN+rVV10 single point with independent-particle optics (8 atoms, 72 k-points, 120 bands, k·p interpolation between the k-points): 31 s on 4 vCPUs (AMD EPYC).", "r²SCAN+rVV10 single point with independent-particle optics (8 atoms, 72 k-points, 1 k-point for the optics, 37 empty bands): 11 s on 4 vCPUs (AMD EPYC).", "Together these used 7.1 vCPU-minutes."]}}